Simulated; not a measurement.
{"formula": "PbAs2O4", "space_group": "P2_1/c", "property": "lattice thermal conductivity", "of": {"temperature_K": 300}, "method": {"name": "the phonons' Boltzmann equation with three-phonon, four-phonon and isotope scattering, and wave-like tunnelling between branches, on forces from r²SCAN", "program": "The DFT code, phono3py 4.13 and FourPhonon 1.3, with our own scripts for the force constants", "known_error": "In our test of r²SCAN near 300 K on 44 crystals that are bonded in three dimensions, it lay typically 13% above single crystals' measured values and 50% above polycrystals', and one in ten was off by a factor of 2."}, "notes": ["The conductivity is a mean over directions, for the perfect lattice as it is at 0 K, whether or not that survives to this temperature.", "The force constants were fitted to the forces in 70 randomly displaced supercells, with Born charges found by perturbation theory with r²SCAN.", "The strongest bonds set the cubic forces' share, which says little of a loosely held atom.", "The carriers' medians are weighted by the heat that each mode carries, and that of the free path needn't be the product of the other two. These medians follow whichever modes still carry the heat, so more scattering can raise them.", "Branches are counted from the lowest at each wavevector.", "The phonons' mesh has 245 wavevectors, and a listed mode's share of the heat is that of all its equivalent wavevectors together. The modes nearest Γ also stand for the longer waves that the mesh misses, so their shares, and those of the lowest frequencies, depend on the mesh.", "Tunnelling between branches is in the conductivity, and is left out of the shares of the heat and of the medians.", "An element's sites are numbered in the order in which the structure lists them.", "Wavevectors q are in the reciprocal axes of the conventional cell.", "The vibrations are calculated without spin–orbit coupling, which can shift them with such heavy atoms.", "The remaining notes are on the crystal's structure and ground state.", "The gap in r²SCAN is typically 20 to 30% too narrow, by our tests.", "With spin–orbit coupling a gap in r²SCAN is usually too narrow, so it needn't be nearer the real one than the gap without."], "caution": "The crystal's structure or ground state is in some doubt; see the notes after the results.", "values": {"conductivity_W_per_m_K": 1.0, "conductivity_by_axis_W_per_m_K": {"a": 1.1, "b": 0.92, "c": 1.1}, "isotopically_pure_conductivity_W_per_m_K": 1.0, "conductivity_in_100_nm_grains_W_per_m_K": 0.85, "conductivity_by_axis_within_one_100_nm_grain_W_per_m_K": {"a": 0.89, "b": 0.76, "c": 0.91}, "frequency_below_which_heat_is_carried_in_100_nm_grains_cm-1": {"50%": 29, "90%": 380}, "percent_of_heat_by_the_lowest_three_branches_in_100_nm_grains": 57, "lattice_thermal_diffusivity_mm2_per_s": 0.55, "isochoric_heat_capacity_MJ_per_m3_K": 1.89, "heat_carriers": {"median_free_path_nm": 17, "median_speed_km_per_s": 1.3, "median_lifetime_ps": 14, "percent_of_heat_capacity_that_carries_half_the_heat": 0.87}, "frequency_below_which_heat_is_carried_cm-1": {"50%": 23, "90%": 231}, "percent_of_heat_by_frequency_cm-1": {"0 to 100": 85, "100 to 200": 5, "200 to 300": 1, "300 to 400": 2, "400 to 500": 1, "500 to 600": 1, "600 to 700": 5, "over 700": 1}, "percent_of_heat_by_branch": {"1": 23, "2": 24, "3": 18, "4": 6, "5": 4, "6": 3, "7 to 84": 22}, "modes_that_carry_the_most_heat": [{"branch": 2, "at": "q = (0, 1/5, 1/7)", "equivalent_wavevectors": 4, "frequency_cm-1": 17, "speed_km_per_s": 1.7, "lifetime_ps": 42, "percent_of_heat": 3.3}, {"branch": 3, "at": "q = (0, 0, 1/7)", "equivalent_wavevectors": 2, "frequency_cm-1": 20, "speed_km_per_s": 2.3, "lifetime_ps": 27, "percent_of_heat": 2.4}, {"branch": 3, "at": "q = (1/7, 0, 0)", "equivalent_wavevectors": 2, "frequency_cm-1": 18, "speed_km_per_s": 2.4, "lifetime_ps": 27, "percent_of_heat": 2.4}, {"branch": 1, "at": "q = (1/7, 0, 0)", "equivalent_wavevectors": 2, "frequency_cm-1": 10, "speed_km_per_s": 1.6, "lifetime_ps": 58, "percent_of_heat": 2.2}, {"branch": 2, "at": "q = (1/7, 0, −1/7)", "equivalent_wavevectors": 2, "frequency_cm-1": 13, "speed_km_per_s": 1.7, "lifetime_ps": 45, "percent_of_heat": 2.1}, {"branch": 2, "at": "q = (1/7, 1/5, −1/7)", "equivalent_wavevectors": 4, "frequency_cm-1": 16, "speed_km_per_s": 1.6, "lifetime_ps": 31, "percent_of_heat": 2.0}, {"branch": 3, "at": "q = (0, 1/5, 0)", "equivalent_wavevectors": 2, "frequency_cm-1": 14, "speed_km_per_s": 2.1, "lifetime_ps": 39, "percent_of_heat": 1.9}, {"branch": 3, "at": "q = (0, 1/5, 1/7)", "equivalent_wavevectors": 4, "frequency_cm-1": 22, "speed_km_per_s": 1.9, "lifetime_ps": 19, "percent_of_heat": 1.9}], "heat_capacity_weighted_anharmonic_linewidth_percent_of_frequency": 3.1, "cubic_forces_at_classical_thermal_displacements_percent_of_harmonic": 16, "four_phonon_percent_of_heat_carrying_phonons_scattering": 15, "tunnelling_percent_of_conductivity": 16}, "structure": {"cell": {"a": 7.128, "b": 11.976, "c": 6.241, "beta": 113.54}, "sites": [["Pb", "4e", 0.0145, 0.1545, 0.0875], ["As", "4e", 0.293, 0.0843, 0.7062], ["As", "4e", 0.3765, 0.6419, 0.998], ["O", "4e", 0.1834, 0.7274, 0.8104], ["O", "4e", 0.1887, 0.1962, 0.5181], ["O", "4e", 0.2106, 0.5241, 0.9833], ["O", "4e", 0.4445, 0.5907, 0.762]], "relaxed_in": "r²SCAN", "starting_structure": "a measured one from the Crystallography Open Database"}, "ground_state": {"method": "r²SCAN", "program": "dft", "energy_above_hull_meV_per_atom": 0, "magnetic_order": "none"}, "notes_on_the_results": {"notes": ["The conductivity would be 16% higher without four-phonon scattering, and unchanged in the relaxation-time approximation.", "Our own correction for the longest sound waves, which phono3py's mesh samples poorly, gives 13% of the conductivity.", "The grains' walls are taken to scatter every phonon. The conductivity in grains includes 0.17 W/(m K) of tunnelling, which was calculated again with the walls' scattering added to the modes' widths. The values by axis within one grain include tunnelling.", "Tunnelling isn't calculated again for the mean values without four-phonon scattering and with one isotope of each element, but is held at 0.17 W/(m K).", "By the fitted force constants, the lowest optical mode at Γ is 27 cm⁻¹, with 73% of its kinetic energy on Pb and 17% on As (11% on As1); and the lowest mode of the waves that double the cell, at q = (0, 1/2, 0), is 17 cm⁻¹, with 58% of its kinetic energy on Pb, 29% on As (15% on As1 and 14% on As2) and 13% on O. Under 40 cm⁻¹ the fit can be off by tens of cm⁻¹, and can hide a weak instability. A mode can be low because its atoms are heavy, so these shares needn't show which atom is held most loosely.", "A separate calculation of its harmonic spectrum, by frozen waves, found no imaginary mode at its own wavevectors.", "The remaining notes are on the crystal's structure and ground state.", "The ground state's band edges weren't searched for again with spin–orbit coupling, so its gap with that may be too wide."]}, "run_times": {"this_property": ["Drawing of randomly displaced supercells: 3 s on 4 vCPUs (Intel Xeon).", "r²SCAN single point, 74 runs: from 9 s (84 atoms, 2 k-points) to 36 s (140 atoms, 4 k-points) on 16 vCPUs (AMD EPYC), summing to 22 min.", "r²SCAN DFPT permittivity and Born charges with their ground state (28 atoms, 18 k-points, further k-points of its own for the field's response): 39 s on 16 vCPUs (AMD EPYC).", "phono3py and FourPhonon, phonon Boltzmann transport with three-phonon scattering and randomly sampled four-phonon processes, after a fit of force constants to given forces (28 atoms, 245 three-phonon q-points): 12 min on 16 vCPUs (AMD EPYC).", "Together these used 9.4 vCPU-hours."]}}